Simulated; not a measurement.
{"material": "Cmce Ga(001) on Pm-3m ZrRh₃(110)", "family": "joints between two conductors", "design": {"substrate": "ZrRh3", "film": "Ga", "fit": 1}, "method": "One abrupt interface between two stoichiometric slabs in vacuum, at 0 K, with the film strained to the substrate. Indices are on the axes of each space group's standard setting. Each crystal was relaxed beforehand in r²SCAN+rVV10 in VASP. The learned potential PET-MAD ranked its faces and endings, and with D3 chose the arrangement, and but for magnetic metals and some other magnets set the film's thinning and inner displacements and each slab's far face, which DFT holds as they are. r²SCAN+rVV10 in our DFT code (PAW, 480 eV, dipole correction) relaxed up to 6 Å on each side of the interface, and the same atoms of each slab alone, for up to three pairs of endings. The values are those of the pair with the highest work of separation less the cost of its two cuts, which is the potential's less what the bare slabs gain in DFT.", "check_against_measurements": {"summary": "The works were compared with published values for 30 pairs. The 6 pairs of solid elements, whose values rest on estimated surface energies, were 0.27 J/m² off (root mean square), but the 24 of a metal on a carbide, nitride or boride, mostly measured as liquid drops and then raised by 28% (the median by which the solid metals' calculated surface energies exceed their liquids' measured surface tensions), were 1.3 J/m² too high on average, and their differences hardly beat predicting none (1.15 against 1.26 J/m²). The work functions of 41 faces, nearly all of elements, were 0.31 eV off, and 0.11 eV too low on average. Works between other compounds, and the distance, are unchecked. About a fifth of the library was added after this comparison: most of its magnets, ordered alloys and semimetals, every crystal of over 24 atoms, and those with Pr, Nd or a noble gas.", "properties": {"work of separation": {"bar": "missed, with an error in a change of 1.18 J/m², against a bar of 0.45 and 1.44 for predicting no change", "least_change_taken_as_resolved": "1.45 J/m²"}, "contact potential": {"bar": "missed, with an error in a change of 0.41 eV, against a bar of 0.30 and 0.82 for predicting no change", "least_change_taken_as_resolved": "0.45 eV"}}}, "warnings": ["Nothing tests how far the two crystals would react in time, or whether this interface could be grown. Other faces, endings or oxygen contents can give very different values."], "caution": "Some of these results are doubtful; see the notes after them.", "substrate": {"formula": "ZrRh3", "space_group": "Pm-3m", "lattice_lengths_A": [3.922, 3.922, 3.922], "face": "(110)", "cells_in_the_ending": 1, "outer_planes_before_relaxing": "Rh₂, ZrRh at 1.4 Å, Rh₂ at 2.8 Å", "on_the_relaxed_bare_face": "each element's outermost atom lies at a depth of 0.0 Å for Rh and 1.2 Å for Zr", "bare_work_function_eV": 4.46}, "film": {"formula": "Ga", "space_group": "Cmce", "lattice_lengths_A": [4.465, 7.564, 4.483], "face": "(001)", "cells_in_the_ending": 1, "outer_planes_before_relaxing": "Ga, Ga at 0.8 Å, Ga at 2.2 Å, Ga at 3.0 Å", "note": "The lattice lengths are the unstrained crystal's, and the bare levels the strained film's.", "bare_work_function_eV": 4.27}, "fit": "5 cells of Ga(001) on 4 of ZrRh₃(110), with [3-10] along [001], in 87.0 Å² and 140 atoms; the film is strained by +2.6% and +0.4% in the plane and −0.8% along its normal", "values": {"work_of_separation_J_per_m2": 4.38, "shortest_distance_across_A": 2.41, "contact_potential_eV": -0.19}, "standard_errors": {}, "definitions": {"work_of_separation_J_per_m2": "The energy to part the interface into two relaxed slabs, with the film still strained.", "shortest_distance_across_A": "The shortest distance between an atom of the substrate and one of the film.", "contact_potential_eV": "The film's work function less the substrate's, on the bare faces that join."}, "search": ["the learned potential PET-MAD, with D3's dispersion, relaxed 32 placings of 2 pairs of endings, and has a work of separation of 4.34 J/m² for this one", "ZrRh₃ ends, before relaxing and in one cell of its face, in Rh₂, ZrRh at 1.4 Å, Rh₂ at 2.8 Å", "Ga ends, before relaxing and in one cell of its face, in Ga, Ga at 0.8 Å, Ga at 2.2 Å, Ga at 3.0 Å"], "other_endings": ["in the same DFT with ZrRh₃ ending in ZrRh, Rh₂ at 1.4 Å, ZrRh at 2.8 Å, which ranks 1.07 J/m² behind: contact potential +0.34 eV and work of separation 3.31 J/m², with a bare work function of 3.93 eV for ZrRh₃ and Ga–Rh nearest across (its joined cell's furthest atom, of Ga, moved 1.90 Å; less sure, for a rearranged joined cell)"], "bonding": "shortest distance across 2.41 Å (Ga–Rh, the film's atom first); contacts within 1.17 times their covalent radii and 0.7 Å of both atoms' shortest: Ga–Rh 52.9 per nm² at 2.41–2.99 Å, Ga–Zr 4.6 per nm² at 2.77–2.86 Å", "structure": {"cell_A": [[-7.844, 0.0, 0.0], [-3.922, -11.093, 0.0], [0.0, 0.0, 38.4]], "symbols": "Zr Rh Rh Rh Zr Rh Rh Rh Zr Rh Rh Rh Zr Rh Rh Rh Zr Rh Rh Rh Zr Rh Rh Rh Zr Rh Rh Rh Zr Rh Rh Rh Zr Rh Rh Rh Zr Rh Rh Rh Zr Rh Rh Rh Zr Rh Rh Rh Zr Rh Rh Rh Zr Rh Rh Rh Zr Rh Rh Rh Zr Rh Rh Rh Zr Rh Rh Rh Zr Rh Rh Rh Zr Rh Rh Rh Zr Rh Rh Rh Ga Ga Ga Ga Ga Ga Ga Ga Ga Ga Ga Ga Ga Ga Ga Ga Ga Ga Ga Ga Ga Ga Ga Ga Ga Ga Ga Ga Ga Ga Ga Ga Ga Ga Ga Ga Ga Ga Ga Ga Ga Ga Ga Ga Ga Ga Ga Ga Ga Ga Ga Ga Ga Ga Ga Ga Ga Ga Ga Ga", "substrate_atoms": 80, "positions_from_the_learned_potential_A": [[-7.84, -2.77, 6.83], [-7.84, -5.55, 6.76], [-5.88, -1.39, 8.0], [-5.88, -4.16, 8.0], [-7.84, -5.55, 9.44], [-7.84, -2.77, 9.42], [-5.88, -4.16, 10.81], [-5.88, -1.39, 10.81], [-7.84, -2.77, 12.19], [-7.84, -5.55, 12.19], [-5.88, -1.39, 13.58], [-5.88, -4.16, 13.58], [-7.84, -5.54, 14.93], [-7.84, -2.77, 14.96], [-5.87, -4.16, 16.35], [-5.9, -1.39, 16.36], [-7.85, -2.77, 17.66], [-7.85, -5.51, 17.62], [-5.88, -1.36, 19.31], [-5.84, -4.17, 19.34], [-3.92, -2.77, 6.83], [-3.92, -5.55, 6.76], [-1.96, -1.39, 8.0], [-1.96, -4.16, 8.0], [-3.92, -5.55, 9.44], [-3.92, -2.77, 9.42], [-1.96, -4.16, 10.81], [-1.96, -1.39, 10.81], [-3.92, -2.77, 12.19], [-3.92, -5.55, 12.19], [-1.96, -1.39, 13.58], [-1.96, -4.16, 13.58], [-3.93, -5.54, 14.94], [-3.92, -2.77, 14.96], [-1.97, -4.16, 16.34], [-1.95, -1.38, 16.36], [-3.91, -2.75, 17.63], [-3.93, -5.54, 17.68], [-1.9, -1.4, 19.49], [-1.99, -4.16, 19.26], [-7.84, -8.32, 6.83], [-3.92, -0.01, 6.76], [-5.88, -6.94, 8.0], [-5.88, -9.71, 8.0], [-7.84, -11.09, 9.44], [-7.84, -8.32, 9.42], [-5.88, -9.71, 10.81], [-5.88, -6.94, 10.81], [-7.84, -8.32, 12.19], [-3.92, 0.0, 12.19], [-5.88, -6.93, 13.58], [-5.88, -9.71, 13.58], [-7.84, -11.09, 14.96], [-7.85, -8.32, 14.93], [-5.86, -9.71, 16.35], [-5.87, -6.93, 16.33], [-7.86, -8.33, 17.57], [-3.92, -0.04, 17.68], [-6.02, -6.91, 19.11], [-5.98, -9.76, 19.14], [-3.92, -8.32, 6.83], [-7.84, -0.01, 6.76], [-9.8, -6.94, 8.0], [-9.8, -9.71, 8.0], [-3.92, -11.09, 9.44], [-3.92, -8.32, 9.42], [-9.8, -9.71, 10.81], [-9.8, -6.94, 10.81], [-3.92, -8.32, 12.19], [0.0, 0.0, 12.19], [-9.8, -6.93, 13.58], [-9.8, -9.71, 13.58], [-11.76, -11.09, 14.95], [-3.92, -8.32, 14.99], [-9.83, -9.72, 16.36], [-9.83, -6.92, 16.34], [-3.91, -8.32, 17.8], [-7.84, -0.0, 17.71], [-9.71, -6.85, 19.15], [-9.67, -9.73, 19.22], [-3.93, -8.37, 31.6], [-2.51, -6.24, 31.64], [-4.12, -10.25, 29.62], [-9.34, -5.68, 29.12], [-3.44, -8.84, 27.47], [-10.08, -6.77, 26.79], [-4.2, -10.1, 25.3], [-9.54, -5.37, 24.36], [-11.11, -9.94, 22.78], [-9.12, -7.66, 22.97], [-10.52, -8.21, 20.98], [-7.8, -5.47, 20.08], [-7.85, -1.71, 31.6], [-10.35, -10.68, 31.64], [-8.04, -3.59, 29.62], [-9.34, -10.12, 29.12], [-7.37, -2.18, 27.47], [-6.16, -0.12, 26.79], [-8.12, -3.45, 25.3], [-9.3, -9.98, 24.64], [-7.44, -2.43, 23.03], [-5.88, -0.84, 21.79], [-7.76, -2.76, 20.47], [-7.84, -8.31, 20.42], [-7.85, -6.15, 31.6], [-6.43, -4.02, 31.64], [-8.04, -8.03, 29.62], [-5.41, -3.46, 29.12], [-7.37, -6.62, 27.47], [-6.16, -4.56, 26.79], [-8.12, -7.88, 25.3], [-5.46, -3.27, 24.57], [-6.72, -6.88, 22.58], [-5.99, -4.52, 21.94], [-5.17, -8.32, 20.94], [-3.98, -2.86, 20.41], [-7.85, -10.58, 31.6], [-6.43, -8.46, 31.64], [-4.12, -1.38, 29.62], [-5.41, -7.9, 29.12], [-7.37, -11.06, 27.47], [-6.16, -8.99, 26.79], [-4.2, -1.23, 25.3], [-5.5, -7.63, 24.74], [-3.7, -0.05, 23.02], [-5.78, -9.52, 23.07], [-3.86, -0.02, 20.21], [-4.03, -5.78, 20.11], [-3.93, -3.93, 31.6], [-2.51, -1.81, 31.64], [-4.12, -5.81, 29.62], [-1.49, -1.24, 29.12], [-3.44, -4.4, 27.47], [-2.24, -2.34, 26.79], [-4.2, -5.67, 25.3], [-1.53, -1.09, 24.47], [-3.61, -4.02, 22.94], [-2.08, -1.98, 21.97], [-1.98, -5.45, 21.6], [-3.94, -10.88, 20.13]], "relaxed_positions_A": [[-7.84, -2.77, 6.83], [-7.84, -5.55, 6.76], [-5.88, -1.39, 8.0], [-5.88, -4.16, 8.0], [-7.84, -5.55, 9.44], [-7.84, -2.77, 9.42], [-5.88, -4.16, 10.81], [-5.88, -1.39, 10.81], [-7.84, -2.77, 12.19], [-7.84, -5.55, 12.19], [-5.88, -1.39, 13.58], [-5.88, -4.16, 13.58], [-7.83, -5.55, 14.93], [-7.84, -2.78, 14.95], [-5.88, -4.16, 16.37], [-5.88, -1.39, 16.37], [-7.86, -2.78, 17.63], [-7.85, -5.55, 17.67], [-5.89, -1.38, 19.24], [-5.91, -4.15, 19.29], [-3.92, -2.77, 6.83], [-3.92, -5.55, 6.76], [-1.96, -1.39, 8.0], [-1.96, -4.16, 8.0], [-3.92, -5.55, 9.44], [-3.92, -2.77, 9.42], [-1.96, -4.16, 10.81], [-1.96, -1.39, 10.81], [-3.92, -2.77, 12.19], [-3.92, -5.55, 12.19], [-1.96, -1.39, 13.58], [-1.96, -4.16, 13.58], [-3.93, -5.55, 14.94], [-3.92, -2.77, 14.96], [-1.96, -4.17, 16.36], [-1.96, -1.37, 16.36], [-3.89, -2.78, 17.62], [-3.91, -5.54, 17.67], [-1.98, -1.43, 19.55], [-1.93, -4.2, 19.29], [-7.84, -8.32, 6.83], [-3.92, -0.01, 6.76], [-5.88, -6.94, 8.0], [-5.88, -9.71, 8.0], [-7.84, -11.09, 9.44], [-7.84, -8.32, 9.42], [-5.88, -9.71, 10.81], [-5.88, -6.94, 10.81], [-7.84, -8.32, 12.19], [-3.92, 0.0, 12.19], [-5.88, -6.93, 13.58], [-5.88, -9.71, 13.58], [-7.84, -11.1, 14.94], [-7.84, -8.33, 14.96], [-5.89, -9.71, 16.37], [-5.88, -6.94, 16.37], [-7.87, -8.32, 17.64], [-3.93, -0.01, 17.7], [-5.85, -6.94, 19.27], [-5.88, -9.76, 19.21], [-3.92, -8.32, 6.83], [-7.84, -0.01, 6.76], [-9.8, -6.94, 8.0], [-9.8, -9.71, 8.0], [-3.92, -11.09, 9.44], [-3.92, -8.32, 9.42], [-9.8, -9.71, 10.81], [-9.8, -6.94, 10.81], [-3.92, -8.32, 12.19], [0.0, 0.0, 12.19], [-9.8, -6.93, 13.58], [-9.8, -9.71, 13.58], [-11.77, -11.1, 14.93], [-3.93, -8.32, 14.94], [-9.8, -9.74, 16.36], [-9.8, -6.92, 16.36], [-3.89, -8.33, 17.58], [-7.84, -0.01, 17.68], [-9.83, -6.94, 19.34], [-9.77, -9.69, 19.51], [-4.06, -8.17, 31.55], [-2.63, -6.05, 31.6], [-4.24, -10.06, 29.58], [-9.46, -5.49, 29.08], [-3.57, -8.65, 27.42], [-10.2, -6.58, 26.74], [-4.32, -9.91, 25.25], [-9.44, -5.3, 24.44], [-11.91, -8.87, 22.96], [-7.93, -6.88, 22.85], [-9.75, -8.35, 21.7], [-7.78, -5.59, 20.09], [-7.98, -1.52, 31.55], [-10.48, -10.49, 31.6], [-8.16, -3.4, 29.58], [-9.46, -9.92, 29.08], [-7.49, -1.99, 27.42], [-6.28, 0.07, 26.74], [-8.24, -3.26, 25.25], [-9.55, -9.64, 24.39], [-7.45, -2.13, 23.04], [-5.9, -0.58, 21.74], [-7.82, -2.84, 20.47], [-7.56, -8.35, 20.48], [-7.98, -5.96, 31.55], [-6.56, -3.83, 31.6], [-8.16, -7.84, 29.58], [-5.54, -3.27, 29.08], [-7.49, -6.43, 27.42], [-6.28, -4.36, 26.74], [-8.24, -7.69, 25.25], [-5.5, -3.11, 24.54], [-5.58, -6.68, 21.92], [-5.94, -4.11, 21.93], [-4.05, -8.35, 20.34], [-4.04, -2.78, 20.44], [-7.98, -10.39, 31.55], [-6.56, -8.27, 31.6], [-4.24, -1.18, 29.58], [-5.54, -7.71, 29.08], [-7.49, -10.86, 27.42], [-6.28, -8.8, 26.74], [-4.32, -1.04, 25.25], [-5.6, -7.46, 24.51], [-3.86, 0.11, 23.06], [-5.8, -10.27, 21.74], [-3.92, -0.02, 20.14], [-3.96, -5.51, 20.1], [-4.06, -3.74, 31.55], [-2.63, -1.61, 31.6], [-4.24, -5.62, 29.58], [-1.62, -1.05, 29.08], [-3.57, -4.21, 27.42], [-2.36, -2.14, 26.74], [-4.32, -5.47, 25.25], [-1.64, -0.86, 24.45], [-3.53, -3.99, 23.03], [-2.05, -2.12, 22.02], [-1.93, -5.46, 21.64], [-3.91, -11.12, 20.08]], "largest_force_eV_per_A": 0.014}, "notes_on_the_results": {"warnings": ["The joined cell has rearranged, moving an atom of Ga in Ga by 4.3 Å, and another search could end elsewhere."]}, "run_times": ["structure search with the learned potential PET-MAD and D3 (140 atoms): 478 s on 16 vCPUs (AMD EPYC).", "r²SCAN+rVV10 relaxation of a slab in our DFT code, 5 runs (60 to 140 atoms): 39 to 1,067 s each on 16 vCPUs (AMD EPYC, Intel Xeon).", "r²SCAN+rVV10 single point of a slab in our DFT code, 2 runs (140 atoms): 248 to 510 s each on 60 vCPUs (Intel Xeon).", "r²SCAN+rVV10 single point of a slab in our DFT code, 3 runs (60 to 80 atoms): 53 to 109 s each on 16 vCPUs (AMD EPYC, Intel Xeon)."]}